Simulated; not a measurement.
{"material": "I4₁md NbP(001) on Pm-3m MgAg(100)", "family": "joints between two conductors", "design": {"substrate": "MgAg", "film": "NbP", "fit": 1}, "method": "One abrupt interface between two stoichiometric slabs in vacuum, at 0 K, with the film strained to the substrate. Indices are on the axes of each space group's standard setting. Each crystal was relaxed beforehand in r²SCAN+rVV10 in VASP. The learned potential PET-MAD ranked its faces and endings, and with D3 chose the arrangement, and but for magnetic metals and some other magnets set the film's thinning and inner displacements and each slab's far face, which DFT holds as they are. On earlier builds of our DFT code (PAW, 480 eV, dipole correction), r²SCAN+rVV10 first relaxed up to 6 Å on each side of the interface, and the same atoms of each slab alone, for up to three pairs of endings. The reported pair is the one that then had the highest work of separation less the cost of its two cuts, which is the potential's less what the bare slabs gain in DFT. The (001) of NbP is cut with its metal outermost. Wherever its bare slab's outer plane isn't yet wholly of P, the method starts that slab again with its outer bilayer slid and turned over, so that each Nb lies over an atom of P in the next bilayer, and each P over one of Nb. The film is then joined to the substrate again. PET-MAD, with D3, tries 48 placings of the two relaxed slabs as rigid bodies, and r²SCAN+rVV10 relaxes the best. That cell ends 0.49 J/m² above the first, so the first is reported. In the reported joined cell, NbP's outer plane is still wholly of Nb. The other bare slab is the search's own, and may not be its lowest.", "check_against_measurements": {"summary": "The works were compared with published values for 30 pairs. The 6 pairs of solid elements, whose values rest on estimated surface energies, were 0.27 J/m² off (root mean square), but the 24 of a metal on a carbide, nitride or boride, mostly measured as liquid drops and then raised by 28% (the median by which the solid metals' calculated surface energies exceed their liquids' measured surface tensions), were 1.3 J/m² too high on average, and their differences hardly beat predicting none (1.15 against 1.26 J/m²). The work functions of 41 faces, nearly all of elements, were 0.31 eV off, and 0.11 eV too low on average. Works between other compounds, and the distance, are unchecked. About a fifth of the library was added after this comparison: most of its magnets, ordered alloys and semimetals, every crystal of over 24 atoms, and those with Pr, Nd or a noble gas.", "properties": {"work of separation": {"bar": "missed, with an error in a change of 1.18 J/m², against a bar of 0.45 and 1.44 for predicting no change", "least_change_taken_as_resolved": "1.45 J/m²"}, "contact potential": {"bar": "missed, with an error in a change of 0.41 eV, against a bar of 0.30 and 0.82 for predicting no change", "least_change_taken_as_resolved": "0.45 eV"}}}, "warnings": ["Nothing tests how far the two crystals would react in time, or whether this interface could be grown. Other faces, endings or oxygen contents can give very different values."], "caution": "Some of these results are doubtful; see the notes after them.", "substrate": {"formula": "MgAg", "space_group": "Pm-3m", "lattice_lengths_A": [3.286, 3.286, 3.286], "face": "(100)", "cells_in_the_ending": 1, "outer_planes_before_relaxing": "Ag, Mg at 1.6 Å", "on_the_relaxed_bare_face": "each element's outermost atom lies at a depth of 0.0 Å for Ag and 1.5 Å for Mg", "bare_work_function_eV": 4.26}, "film": {"formula": "NbP", "space_group": "I4_1md", "lattice_lengths_A": [3.334, 3.334, 11.399], "face": "(001)", "cells_in_the_ending": 1, "outer_planes_before_relaxing": "Nb, P at 0.9 Å, Nb at 2.8 Å", "on_the_relaxed_bare_face": "each element's outermost atom lies at a depth of 0.0 Å for P and 0.9 Å for Nb", "note": "The lattice lengths are the unstrained crystal's, and the bare levels the strained film's.", "bare_work_function_eV": 4.58}, "fit": "1 cell of NbP(001) on 1 of MgAg(100), with [100] along [010], in 10.8 Å² and 18 atoms; the film is strained by −1.5% and −1.5% in the plane and +1.4% along its normal", "values": {"work_of_separation_J_per_m2": 2.25, "shortest_distance_across_A": 2.84, "contact_potential_eV": 0.32}, "standard_errors": {"work_of_separation_J_per_m2": 0.11, "shortest_distance_across_A": 0.02, "contact_potential_eV": 0.36}, "definitions": {"work_of_separation_J_per_m2": "The energy to part the interface into two relaxed slabs, with the film still strained.", "shortest_distance_across_A": "The shortest distance between an atom of the substrate and one of the film.", "contact_potential_eV": "The film's work function less the substrate's, on the bare faces that join.", "standard_errors": "Rough allowances for tied endings, a field in a slab, charge in r²SCAN's bands or a semimetal's gap on the k-mesh. They aren't statistical, and leave out the method's own error."}, "search": ["the learned potential PET-MAD, with D3's dispersion, relaxed 32 placings of 2 pairs of endings, and has a work of separation of 3.74 J/m² for this one, against its own bare slabs", "MgAg ends, before relaxing and in one cell of its face, in Ag, Mg at 1.6 Å", "NbP ends, before relaxing and in one cell of its face, in Nb, P at 0.9 Å, Nb at 2.8 Å"], "other_endings": ["ranked 0.22 J/m² behind, before the first pair was started again, was the pair with MgAg ending in Mg, Ag at 1.6 Å", "only the first pair of endings was started again, so the others' values aren't given", "another pair of endings tied with the first, in that ranking or in the potential's alone"], "bonding": "shortest distance across 2.84 Å (P–Ag, the film's atom first); contacts within 1.17 times their covalent radii and 0.7 Å of both atoms' shortest: P–Ag 9.3 per nm² at 2.84 Å, Nb–Ag 37.0 per nm² at 3.01 Å, Nb–Mg 9.3 per nm² at 3.42 Å", "structure": {"cell_A": [[3.286, 0.0, 0.0], [0.0, 3.286, 0.0], [0.0, 0.0, 40.32]], "symbols": "Mg Ag Mg Ag Mg Ag Mg Ag P Nb P Nb P Nb P Nb P Nb", "substrate_atoms": 8, "positions_from_the_learned_potential_A": [[3.29, 3.29, 7.39], [1.64, 1.64, 8.94], [0.0, 3.29, 10.6], [1.64, 1.64, 12.2], [0.0, 0.0, 13.85], [1.64, 1.64, 15.45], [3.28, 3.28, 17.11], [1.64, 1.64, 18.6], [1.65, 1.63, 32.93], [0.01, 3.28, 32.01], [1.65, 3.28, 30.06], [0.01, 1.64, 29.07], [0.01, 3.28, 27.17], [1.65, 1.64, 26.2], [3.29, 1.64, 24.3], [1.64, 3.28, 23.32], [1.64, 1.64, 21.41], [3.28, 3.28, 20.53]], "relaxed_positions_A": [[3.29, 3.29, 7.39], [1.64, 1.64, 8.94], [0.0, 3.29, 10.6], [1.64, 1.64, 12.2], [0.0, 0.0, 13.85], [1.64, 1.64, 15.45], [3.29, 3.28, 17.13], [1.64, 1.64, 18.63], [1.65, 1.64, 33.0], [0.01, 3.28, 32.08], [1.65, 3.28, 30.13], [0.01, 1.64, 29.14], [0.0, 3.28, 27.24], [1.64, 1.64, 26.27], [3.29, 1.64, 24.36], [1.64, 3.28, 23.39], [1.64, 1.64, 21.47], [3.29, 3.28, 20.55]], "largest_force_eV_per_A": 0.021}, "notes_on_the_results": {"warnings": ["Alone, the slab of NbP has rearranged, moving an atom of Nb by 2.0 Å. Its bare levels are that slab's, and the work is measured against it.", "The new slab is one more start, and not a search of the face's reconstructions, and the second joined cell is one more placing. A lower joined cell would have a higher work, and could have another line-up and dipole. The comparison with measurements had each search's own bare slabs and joined cell, so it doesn't test a work that is found this way.", "The pairs of endings were ranked before this one was started again, and another could come first if it were too. The standard errors don't allow for that."]}, "run_times": ["structure search with the learned potential PET-MAD and D3 (18 atoms): 113 s on 16 vCPUs (AMD EPYC).", "r²SCAN+rVV10 relaxation of a slab in our DFT code, 5 runs (8 to 18 atoms): 17 to 69 s each on 16 vCPUs (Intel Xeon).", "r²SCAN+rVV10 single point of a slab in our DFT code, 5 runs (8 to 18 atoms): 12 to 60 s each on 16 vCPUs (Intel Xeon).", "r²SCAN+rVV10 single point of a slab in our DFT code, 5 runs (8 to 18 atoms): 12 to 50 s each on 8 vCPUs (AMD EPYC, Intel Xeon).", "r²SCAN+rVV10 relaxation of a slab in our DFT code, 2 runs (10 to 18 atoms): 27 to 54 s each on 8 vCPUs (AMD EPYC, Intel Xeon).", "search of a film's placings with the learned potential PET-MAD and D3 (18 atoms): 30 s on 16 vCPUs (Intel Xeon)."]}